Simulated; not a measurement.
{"formula": "Nb4O5", "space_group": "P4_2/nmc", "property": "a calculation that gave no result", "of": {"calculation": "a swap", "settings": {"elements": "electronegative"}}, "method": {"name": "a swap, for the crystal as relaxed in r²SCAN", "program": "dft"}, "notes": ["The remaining notes are on the crystal's structure and ground state.", "r²SCAN can choose the wrong magnetic order, or give one to a crystal that really has none."], "caution": "The crystal's structure or ground state is in some doubt; see the notes after the results.", "structure": {"origin_choice": 2, "cell": {"a": 6.657, "c": 4.818}, "sites": [["Nb", "8g", 0.25, 0.046, 0.0456], ["O", "2a", 0.75, 0.25, 0.75], ["O", "8f", 0.5365, 0.4635, 0.25]], "relaxed_in": "r²SCAN", "starting_structure": "a measured one from the Crystallography Open Database"}, "ground_state": {"method": "r²SCAN", "program": "dft", "energy_above_hull_meV_per_atom": 14, "magnetic_order": "antiferromagnetic"}, "notes_on_the_results": {"notes": ["The calculation didn't finish.", "The remaining notes are on the crystal's structure and ground state.", "In r²SCAN, a gap as narrow as this crystal's is often half the real one, or less."]}, "run_times": {"this_calculation": ["The learned potential PET-OMat, relaxations of a supercell with an antisite pair (108 atoms, 5 defect positions): 85 s on 16 vCPUs (AMD EPYC).", "r²SCAN relaxation in a fixed cell, 6 runs (108 atoms, 12 k-points, spin-polarised): from 71 min (14 steps) to 1.9 h (27 steps) on 16 vCPUs (AMD EPYC), summing to 9.0 h.", "r²SCAN single point, 12 runs (spin-polarised): from 24 s (36 atoms, 36 k-points) to 33 min (108 atoms, 12 k-points) on 16 vCPUs, summing to 2.8 h.", "r²SCAN single point, 8 runs (108 atoms, 12 k-points, spin-polarised): 19 to 76 min each on 32 vCPUs, summing to 5.1 h.", "r²SCAN single point, with its SCF unconverged, 3 runs (108 atoms, 12 k-points, spin-polarised): 26 to 38 min each on 16 vCPUs (AMD EPYC), summing to 1.7 h.", "r²SCAN relaxation in a fixed cell, with its SCF unconverged (108 atoms, 12 k-points, spin-polarised, 12 steps): 94 min on 16 vCPUs (AMD EPYC).", "r²SCAN relaxation in a fixed cell, unfinished (108 atoms, 12 k-points, spin-polarised): 5.0 h on 32 vCPUs (AMD EPYC).", "Together these used 567 vCPU-hours."]}}